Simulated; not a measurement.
{"formula": "CaCo2F6", "space_group": "P-31m", "property": "magnetic ordering temperature, exchange couplings and magnons", "method": {"name": "r²SCAN+U (U = 2.3 eV on Co) fit to collinear orders' energies, with a classical Monte Carlo", "program": "The DFT code and UppASD 6.0.2", "known_error": "On oxides and fluorides with a U it was mostly too low, and came within a quarter of the measured ordering temperature for 7 of 9 in our first test but only 1 of 11 in a second, where it gave 0.1 to 2 times the measured one, and it was far too high for a ferromagnetic iodide."}, "notes": ["These values belong to the calculated collinear order, which may well not be the real one, and another order would have others.", "The couplings are from the energies of collinear orders, with the relaxed crystal held. 13 runs were made, in cells of up to 18 atoms. The k-meshes have 45 to 96 points.", "The model leaves out anisotropy, which can hold a collinear order against a small gain.", "The Curie–Weiss temperature is much rougher than an ordering temperature, and can have the wrong sign where couplings compete.", "A coupling's neighbours are the number of such pairs that an atom of its first site has, on average.", "With the same couplings, quantum spins S would have mean-field and Curie–Weiss temperatures (S + 1)/S times as large as these classical ones.", "With a U the couplings and magnons may still be too strong. Classical spins order too low, which can hide that in the temperature.", "The remaining notes are on the crystal's structure and ground state.", "In our tests on five chlorides and bromides, the gap in r²SCAN with a U was up to 1.5 eV too narrow. We have tested no fluoride, whose gap may be several eV too narrow.", "r²SCAN+U can choose the wrong magnetic order, or give one to a crystal that really has none."], "caution": "Some of these results are doubtful; see the notes after them.", "structure": {"cell": {"a": 5.313, "c": 4.817}, "sites": [["Ca", "1a", 0, 0, 0], ["Co", "2d", "1/3", "2/3", 0.5], ["F", "6k", 0.3475, 0, 0.2757]], "relaxed_in": "r²SCAN+U (U = 2.3 eV on Co)", "starting_structure": "a calculated one from the Alexandria database"}, "values": {"curie_temperature_K": null, "mean_field_temperature_K": null, "curie_weiss_temperature_K": 23, "model_keeps_the_order": false, "magnon_bandwidth_meV": null, "mean_spins_with_what_they_induce_μB": {"Co": 3.0}, "chief_couplings": [{"pair": "Co–Co", "distance_Å": 3.07, "neighbours": 3, "J_meV": 2.02}, {"pair": "Co–Co", "distance_Å": 5.71, "neighbours": 6, "J_meV": 0.01}, {"pair": "Co–Co", "distance_Å": 6.13, "neighbours": 3, "J_meV": -0.01}, {"pair": "Co–Co", "distance_Å": 7.17, "neighbours": 6, "J_meV": -0.02}]}, "ground_state": {"method": "r²SCAN+U", "program": "dft", "energy_above_hull_meV_per_atom": 26, "magnetic_order": "ferromagnetic", "kind_of_order_is_decided_in_this_method": false}, "notes_on_the_results": {"notes": ["They are fitted to E = −Σ J e·e over pairs of unit vectors, so a positive J favours parallel spins. There are 6 couplings, out to 7.2 Å, which take in those of longer bonds. Of the couplings, 2 are too small to tell from none, and taken as none. The fit misses the energies by 0.01 meV per spin, where those energies span 6.1 meV per spin.", "All of one atom's couplings add up to: Co +5.98 meV.", "Cooled in UppASD, the model ends in another collinear order, 0.05 meV per spin below this order. That gain is 1.6% of the cooled state's energy. In that state the Co–Co pairs at 5.71 Å that are parallel in this order have a mean cosine of −1.00, and the Co–Co pairs at 7.17 Å that are parallel in this order have a mean cosine of −1.00.", "In a classical Monte Carlo (UppASD) the cooled state orders at 11 K, against 24 K in mean field. Since that state isn't the collinear order that was calculated, neither of its temperatures is given as a value.", "The remaining notes are on the crystal's structure and ground state.", "The magnetic order is undecided, since the lowest states are too close to rank with confidence.", "The gap depends on the order: in r²SCAN+U and on the same k-points, another state, with opposed spins and no net moment, has a gap that is 0.05 eV wider."]}, "run_times": {"this_property": ["r²SCAN+U single point, 13 runs (spin-polarised): from 11 s (9 atoms, 96 k-points) to 44 s (18 atoms, 48 k-points) on 4 vCPUs (AMD EPYC), summing to 4.6 min.", "UppASD, classical Heisenberg Monte Carlo temperature scan with the model's ground state (2 spins and 18 couplings per cell, supercells of some thousands of spins): 40 s on 16 vCPUs (AMD EPYC).", "Together these used 29 vCPU-minutes."]}}